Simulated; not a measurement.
{"formula": "RhSnS", "space_group": "P2_1/c", "property": "point defect", "of": {"defect": "Rh vacancy"}, "method": {"name": "HSE06 supercell at one k-point, with the atoms held where r²SCAN left them after a search in PBEsol, and corrected for its size", "program": "VASP 6.6.1, with our DFT code for the band gap and the permittivities, our DFT code for the step to the valence-band top, and pydefect 0.10.1 for the correction", "known_error": "This sort of defect wasn't checked systematically, but donors' levels deeper than 0.1 eV were 0.3 eV from measured ones on average, and anion vacancies' 0.5 eV. Any check of this hybrid's levels against measurement, here or in the notes, used r²SCAN's step from the supercell's highest filled level to the valence-band top. None was repeated with the hybrid's own step, which is used here. That step is calculated in our DFT code, and is taken to be the same in VASP."}, "notes": ["Charges from +3 to −1 were calculated, in a supercell of 72 atoms whose images lie 11.7 Å apart. There, at one mean-value k-point, away from Γ, VASP relaxed eleven defect structures with PBEsol, and then, with r²SCAN, the best at each charge that the defect held. A relaxation stops, often at its first step in the second functional, once it is predicted to gain under 4 meV more in the first or 8 meV in the second, and that gain is counted. One that runs out of steps may have up to 50 meV left. The size correction (after Kumagai and Oba) uses a static permittivity of 30 to 41 by axis."], "caution": "The crystal's structure or ground state is in some doubt; see the notes after the results.", "values": {"host_band_gap_eV": 0.55, "stable_charges": [1, 0], "transition_levels": [{"charges": "+1/0", "above_valence_band_eV": 0.13, "below_conduction_band_eV": 0.43}]}, "structure": {"cell": {"a": 6.234, "b": 6.208, "c": 6.264, "beta": 111.93}, "sites": [["Rh", "4e", 0.2024, 0.0128, 0.1945], ["Sn", "4e", 0.3516, 0.6319, 0.1272], ["S", "4e", 0.1499, 0.1313, 0.8186]], "relaxed_in": "r²SCAN", "starting_structure": "a calculated one from the Alexandria database"}, "ground_state": {"method": "r²SCAN", "program": "our DFT code", "energy_above_hull_meV_per_atom": 0, "magnetic_order": "none"}, "notes_on_the_results": {"notes": ["VASP then ran HSE06 on two of the defect's structures and on the perfect cell, with the atoms held. Those are the states that were stable in r²SCAN or might become so, and the hybrid hasn't tested any other charge. The valence-band top is the perfect cell's highest level, moved by HSE06's own step from its k-point to the true top, and the gap of 0.6 eV is HSE06's by our DFT code. These values leave out spin–orbit coupling, which hardly changes the ground state's gap. The step from the perfect cell's highest filled level to the valence-band top is 0.40 eV, by two HSE06 runs in our DFT code on r²SCAN's structures: the perfect supercell at its one k-point, and the crystal's own cell on a k-mesh. Having only one k-point shifts that level, usually downwards through the exact exchange, and counting the step from it cancels that error.", "As the Fermi level rises through the gap, the defect's charge goes from +1 to 0. (+1/0) lies 0.13 eV above the valence-band top and 0.43 eV below the conduction-band bottom. No negative state was found to be stable in the gap.", "Counting from the valence-band top, the study from r²SCAN's energies, in the same gap, has (+1/0) at 0.26 eV.", "At a charge of +1, its 3 nearest S (at first 2.34 to 2.41 Å away) move about 0.05 Å outwards, its 3 nearest Sn (at first 2.63 to 2.68 Å away) move about 0.05 Å outwards, and its nearest Rh (at first 2.78 Å away) moves by under 0.05 Å on average. At a charge of 0, with one unpaired electron and 41% of the atoms' spin on one Rh and two S, its 3 nearest S (at first 2.34 to 2.41 Å away) move by under 0.05 Å on average, its 3 nearest Sn (at first 2.63 to 2.68 Å away) move by under 0.05 Å on average, and its nearest Rh (at first 2.78 Å away) moves about 0.05 Å outwards.", "The remaining notes are on the crystal's structure and ground state.", "In r²SCAN, a gap as narrow as this crystal's is often half the real one, or less."]}, "run_times": {"this_property": ["Our DFT code, r²SCAN single point (12 atoms, 40 k-points): 14 s on 4 vCPUs (Intel Xeon Platinum 8175M).", "Our DFT code, HSE06 single point with band energies, 2 runs (12 atoms, 72 k-points): 3.5 min (bands at 5 k-points) and 3.7 min (bands at 7 k-points) on 16 vCPUs.", "Our DFT code, HSE06 single point (12 atoms, 72 k-points): 1.9 min on 16 vCPUs (AMD EPYC).", "Our DFT code, r²SCAN single point with band energies (12 atoms, 90 k-points, bands at 4 k-points): 6 s on 16 vCPUs (AMD EPYC).", "Our DFT code, r²SCAN DFPT Γ-point phonons, permittivity and Born charges with their ground state (12 atoms, 180 k-points, 8×8×8 k-mesh for the density and further k-points of its own for the field's response): 4.0 min on 16 vCPUs (AMD EPYC).", "pydefect, finite-size charge corrections, 11 runs: 2 to 3 s each on 4 vCPUs, summing to 26 s.", "Our DFT code, HSE06 single point of the perfect supercell for the step to the valence-band top (72 atoms, 1 k-point): 2.3 min on 16 vCPUs (Intel Xeon).", "Our DFT code, HSE06 single point with band edges for the step to the valence-band top (12 atoms, 100 k-points): 2.8 min on 16 vCPUs (Intel Xeon).", "Its runs, timed or not, include those on the perfect crystal, and the semilocal search for the defect's structures."]}}